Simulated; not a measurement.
{"formula": "HfZn2", "space_group": "Fd-3m", "property": "magnetic ground state among collinear orders", "method": {"name": "r²SCAN", "program": "dft", "known_error": "On metals with no moment on V to Ni or in an f shell in our tests, it told rightly whether a magnet has a net moment or is an antiferromagnet in 4 of 7, gave moments to 7 of 18 that have no magnetic order, and made weak magnets' moments several times too large."}, "notes": ["The moments are spins alone, and a site's is that within a sphere whose radius is about 0.4 of its atom's shortest bond.", "The values with spin–orbit coupling rest on a further run, with no atom moved and the spins started along c. All the others leave it out.", "r²SCAN can give a metal moments that are too large, or that the real one lacks, and can choose the wrong order."], "caution": "Some of these results are doubtful; see the notes after them.", "structure": {"origin_choice": 2, "cell": {"a": 7.287}, "sites": [["Hf", "8a", 0.125, 0.125, 0.125], ["Zn", "16d", 0.5, 0.5, 0.5]], "relaxed_in": "r²SCAN", "starting_structure": "a measured one from the Crystallography Open Database"}, "values": {"magnetic_order": "ferromagnetic", "kind_of_order_is_decided_in_this_method": true, "net_moment_μB_per_formula_unit": 1.03, "magnetisation_T": 0.25, "site_moments_μB": {"Hf": 0.61}, "spin_polarisation_at_fermi_level_percent": -5, "with_spin_orbit": {"sizes_of_spin_moments_μB": {"Hf": 0.61}, "net_spin_moment_μB_per_formula_unit": 1.04}, "without_it_on_the_same_k_points": {"sizes_of_spin_moments_μB": {"Hf": 0.62}, "net_spin_moment_μB_per_formula_unit": 1.05}, "list_of_orders": [{"order": "parallel spins", "energy_meV_per_magnetic_atom": 0}, {"order": "spins opposed in 1/4 of the Hf–Hf pairs at 3.16 Å and 7/12 at 6.04 Å (0.4 μB on Hf)", "energy_meV_per_magnetic_atom": 39}, {"order": "spins opposed in 1/4 of the Hf–Hf pairs at 3.16 Å and 3/4 at 6.04 Å (0.4 μB on Hf)", "energy_meV_per_magnetic_atom": 44}, {"order": "spins opposed in half of the Hf–Hf pairs at 3.16 Å and half at 6.04 Å (0.3 μB on Hf)", "energy_meV_per_magnetic_atom": 64}]}, "ground_state": {"method": "r²SCAN", "program": "dft", "energy_above_hull_meV_per_atom": 0}, "notes_on_the_results": {"notes": ["By their coarse meshes of k-points, the list's energies can be several meV off.", "The polarisation is averaged over about 0.1 eV, and is negative since it favours the minority spin.", "This is the lowest state found from seven collinear starts. The list's distances and energies, per Hf, are from rougher runs with fewer k-points, on the structure relaxed from parallel spins. With the two compared states relaxed and with the full k-points, the best other state of short period lies 40 meV per Hf higher. An order that turns over less often, as with two layers up and two down, lies closer to parallel spins, at +36 meV per Hf with the full k-points, but isn't counted as the best other state. The list leaves out further states, from +76 up."]}}